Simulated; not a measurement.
{"formula": "CsAu(IO3)4", "space_group": "C2", "property": "relaxed structure and formation energy", "method": {"name": "r²SCAN", "program": "dft", "known_error": "On oxides and halides in our tests, it missed measured formation enthalpies by 0.07 eV per atom and volumes by 1% on average. Its competing phases and elements may have used any of our builds. Put on one zero, their energies agreed within 0.13 meV per atom in nine of ten, but about one magnetic run in fifty ended in another state."}, "notes": ["A learned potential took the relaxation's first steps, and DFT finished it. No distortion of lower symmetry was looked for, except any that an order of spins or orbitals brings, so the crystal may be unstable against one.", "The values with spin–orbit coupling rest on a further run, with no atom moved. All the others leave it out.", "The hull is built from a list of measured and predicted phases of these elements, in the same method. Most of those were relaxed by a learned potential and then loosely by DFT, which in a few left the potential's cell as it was.", "In our tests the cohesive energies of 22 transition metals missed by 0.4 eV per atom on average, and a compound carries its elements' errors in proportion.", "A label such as I1 counts that element's sites, in the structure's order.", "The formation energy is relative to bcc Cs, fcc Au, solid I₂ and O₂ molecules.", "In our tests on compounds of Rh, Ir, Pd, Pt or Au with oxygen or a halogen, the gap in r²SCAN was typically 30 to 50% narrower than HSE06's, which may itself be too wide."], "values": {"formation_energy_eV_per_atom": -0.454, "energy_above_hull_meV_per_atom": 5, "cohesive_energy_eV_per_atom": 2.86, "band_gap_eV": 2.59, "gap_is_direct": false, "least_direct_gap_eV": 2.67, "density_g_per_cm3": 5.4, "volume_Å3_per_atom": 17.57, "magnetic_order": "none", "formation_energy_with_spin_orbit_eV_per_atom": -0.446, "band_gap_with_spin_orbit_eV": 2.6, "least_direct_gap_with_spin_orbit_eV": 2.66, "dimensions_of_bonding": 3, "is_polar": true, "nearest_neighbours_Å": {"I–O": 1.79, "Au–O": 1.98, "Cs–O": 3.0}, "neighbours": {"Cs": "12 O at 3.00 to 3.51 Å", "Au": "4 O (2 at 1.98 and 2 at 2.00 Å) [AuO₄ square]", "I1 and I2": "3 O at 1.79 to 1.90 Å [IO₃ trigonal pyramid]", "O1": "1 I at 1.79 Å and 2 Cs at 3.07 and 3.49 Å", "O2 and O3": "1 I at 1.90 Å, 1 Au at 1.98 to 2.00 Å (I–O–Au 115 to 122°) and 1 Cs at 3.16 to 3.51 Å", "O4": "1 I at 1.80 Å", "O5 and O6": "1 I at 1.79 to 1.80 Å and 1 Cs at 3.00 to 3.21 Å"}, "lowest_mixture_of_other_formulas": [{"formula": "Cs2I4O11", "space_group": "P2_1/c", "share_of_atoms": 0.472, "formation_energy_eV_per_atom": -0.713, "structure_is_from": "the Materials Project"}, {"formula": "AuO(IO3)", "space_group": "Pnma", "share_of_atoms": 0.333, "formation_energy_eV_per_atom": -0.19, "structure_is_by_analogy": true}, {"formula": "I2O5", "space_group": "P2_1/c", "share_of_atoms": 0.194, "formation_energy_eV_per_atom": -0.221, "structure_is_from": "the Materials Project"}], "energy_above_that_mixture_meV_per_atom": -11}, "measured": ["Measured at an unlisted temperature: a = 13.775 Å, b = 5.589 Å, c = 8.482 Å and β = 108.94° (Huang et al., Inorganic Chemistry, 2013; COD 4336343). The relaxed volume is 2.4% larger. In the measured cell, the relaxed fractional coordinates put every atom within 0.07 Å of its measured place.", "Measured: band gap 2.6 eV.", "Measured: volume 17.16 Å³/atom (293 K, diffraction)."], "structure": {"cell": {"a": 13.882, "b": 5.673, "c": 8.477, "beta": 108.63}, "sites": [["Cs", "2a", 0, -0.0013, 0], ["Au", "2b", 0, 0.8193, 0.5], ["I", "4c", 0.155, 0.5262, 0.349], ["I", "4c", 0.1788, 0.5765, 0.8308], ["O", "4c", 0.0334, 0.455, 0.2042], ["O", "4c", 0.0986, 0.8389, 0.7283], ["O", "4c", 0.1184, 0.8257, 0.4139], ["O", "4c", 0.1517, 0.3624, 0.5292], ["O", "4c", 0.202, 0.699, 0.0361], ["O", "4c", 0.2069, 0.1661, 0.2076]], "relaxed_in": "r²SCAN", "before_relaxation": {"source": "a measured one from the Crystallography Open Database", "space_group": "C2", "cell": {"a": 13.775, "b": 5.589, "c": 8.482, "beta": 108.94}, "sites": [["Cs", "2a", 0, 0, 0], ["Au", "2b", 0, 0.8257, 0.5], ["I", "4c", 0.1541, 0.5261, 0.3493], ["I", "4c", 0.1777, 0.5765, 0.8307], ["O", "4c", 0.0317, 0.4605, 0.2027], ["O", "4c", 0.0976, 0.8457, 0.728], ["O", "4c", 0.1192, 0.8277, 0.4175], ["O", "4c", 0.1482, 0.3547, 0.5269], ["O", "4c", 0.2021, 0.6927, 0.037], ["O", "4c", 0.207, 0.1607, 0.2086]]}}, "notes_on_the_results": {"notes": ["Through its 4 O, Au shares corners with 4 I. Through its 3 O, each I shares a corner with 1 Au. That count leaves out Cs.", "The crystal lies 5 meV per atom above another structure of this formula, a measured one (COD 4336344) in space group P-1. That structure has a formation energy of −0.459 eV per atom and 17.3 Å³ per atom, and is listed with 36 atoms in its primitive cell. On its own mesh of k-points, that structure's gap is 2.4 eV in r²SCAN.", "The relaxed crystal is itself among the listed phases, one from the Materials Project, and the Materials Project or the COD lists a sample in its space group.", "No moments survive from a start with parallel spins.", "The band gap is indirect, from a point near k = (0, 0.2, 0.5) to the zone-boundary point k = (1, 0, 0). The least direct gap lies at the zone-boundary point k = (0.5, 0.5, 0). Here k is in the reciprocal axes of the conventional cell."]}, "run_times": {"relaxation_and_ground_state": ["r²SCAN single point, 2 runs (18 atoms): 23 s (30 k-points) and 38 s (36 k-points, spin-polarised) on 4 vCPUs (AMD EPYC).", "r²SCAN single point (18 atoms, 135 k-points): 15 s on 16 vCPUs (AMD EPYC).", "r²SCAN relaxation (18 atoms, 36 k-points, 9 steps): 17 s on 16 vCPUs (AMD EPYC).", "r²SCAN single point with band energies, 2 runs (18 atoms, 36 k-points): 16 s (bands at 66 k-points) and 17 s (bands at 88 k-points) on 16 vCPUs (AMD EPYC).", "r²SCAN single point with band energies (18 atoms, 36 k-points, bands at 15 k-points): 32 s on 4 vCPUs (AMD EPYC).", "r²SCAN+SOC single point with band energies (18 atoms, 30 k-points, bands at 11 k-points): 31 s on 16 vCPUs (AMD EPYC).", "Together these used 32 vCPU-minutes."]}}